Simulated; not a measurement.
{"film": "amorphous In–W oxide (In:W = 14:1)", "defect": "an oxygen vacancy", "series": "Oxygen vacancies in amorphous In–W oxide (In:W = 14:1), from site to site", "method": "Plane-wave PAW DFT in our DFT code, at the one k-point (¼, ¼, ¼) and at the film's own fixed lattice. r²SCAN found the structures, with the middle of a smooth cutoff at 330 eV in the searches and then at 540 eV. HSE06, DD-PBE0 and HISS are single points at those structures, at 510 eV. DD-PBE0 has 1/ε∞ = 0.24 of exact exchange, by the film's calculated ε∞, and HISS is a double range-separated hybrid. An even number of electrons was relaxed without spin, and then tested for a lower magnetic state in r²SCAN, but in the hybrids' single points only at saddles with a narrow gap, and where W has about a fifth or more of r²SCAN's highest filled level. \"HSE06, relaxed\" is no single point, but has each structure converged again in HSE06. At each charge DFT relaxed starting structures about the site, and for a full shell that stayed there a learned potential proposed more. The lowest form at the site was taken, which needn't be the lowest in the cell. Where hops were searched, it then settled, step by step, into any lower minimum that it reaches with its electrons kept, either over less than 0.2 eV or, if that minimum is no hop away, by a way no higher than its lowest hop. Values are for the settled form unless they say otherwise. No search was made for single electrons on one or two W ions, which r²SCAN may not hold. A vacancy lies at that O site of the perfect film which is left over when all O are matched to those by the least movement, so it can move while trapped electrons stay on some of the same metals. An ionised one often settles at another site, and its main level then includes that move. Annealing, which wasn't done, would let an ionised one find lower sites and the glass close up further about it, and so raise its levels. Where no other start held two electrons, some moved metals or an O by 1 to 3 Å to make room for them, and how fast such a form arises is unknown. A formation energy has the Fermi level at the conduction edge, counts O from ½O₂ and H from ½H₂ at rest, and has Kumagai and Oba's correction for a charge's images. A level (q/q′) is the Fermi level at which those charges tie. Levels are counted from the same method's conduction edge in the perfect cell, with its atoms at rest, so a negative one is in the gap and a positive one in the band. That edge is at Γ, from a 2×2×2 mesh. Electrons that spread over more than a quarter of the atoms are the band's, and give no value. Atoms' shares and charges, lengths and harmonic wavenumbers are r²SCAN's. A free energy adds the ideal gas and three modes for each atom that comes or goes, and no other change in the film's vibrations or edges. To see whether the glass itself had relaxed, each full shell's form was undone, with any missing O put back in the best of up to 25 holes. A form one hop away wasn't, and may include such a gain. It's the end of one of the lowest few hops, and others may end lower. A metal counts as bonded to O and to H within 2.65 and 2.45 Å for In and 2.55 and 2.25 Å for W. A bond to O is broken or made if it passes that by 0.15 Å on both sides. Coordinates are in Å from the O, the vacant site, the H or the middle of two H.", "film's_making": "The film is modelled by 6 cubic and periodic cells of 156 atoms, with no surface and no hydrogen of their own. They're fully oxidised (In at +3, W at +6), so no cation dopes them, and they have no carriers. A learned potential cooled each from a melt, at 30 K/ps from 1,900 to 700 K, at no pressure. Its cations began mixed at random, and cells so small can't show whether they would separate. 1 more of this film's cells was dropped for beginning to crystallise. r²SCAN relaxed the cells to zero pressure, though a cube keeps a shear stress, mostly of 1 to 2 GPa, and aged them: it put a vacancy (neutral, and +2) or a proton at each O, or a hydride beside each metal atom, relaxed, undid that and relaxed again, and kept forms that were over 0.04 eV lower with no O–O or metal–metal bond. A wider search can still find lower ones. A sputtered or ALD film isn't made so, and its structure may differ.", "known_errors": "A random sample of defects was repeated, across some tens of amorphous oxides of In or Sn with various other cations. At the same structures, 34 r²SCAN levels differed in VASP by 0.03 eV, and 70 formation energies by 0.05 (root mean squares; 2 and 4% of the gap). From each method's conduction edge, 136 levels lay on average 0.53 eV higher in r²SCAN than in the RPA with G₀W₀'s edge, and 0.38 higher in HSE06 (20 and 14% of G₀W₀'s gap). DD-PBE0's and HISS's differed from the RPA's by 2 and 4% of it (root mean squares), though their gaps are 19 and 23% wider. None of those was a one-electron level, or that of a hydroxyl's own search. The following tests are of the same methods in amorphous In–Ga–Zn oxides, and not in this film. At 34 sites r²SCAN's search was repeated with twice the effort and another seed. Of their 60 forms, 49 kept their energy within 0.05 eV. Seven came out lower, by up to 0.4 eV (about 30% of r²SCAN's gap), and four higher, by up to 0.75. Forms in five compositions were relaxed again in cells eight times as large, in r²SCAN at the lower cutoff and with no new search. Some bare vacancies then gave their electrons to the band, and fell by 0.4 to 1.5 eV (30% of r²SCAN's gap or more), so the small cell can hold forms that a film wouldn't. They were all three neutral ones whose filled level lay within 0.3 eV of the conduction edge, three of 13 from there to 0.7, and seven of nine at +1 within 0.6, but none of 13 deeper forms. With electrons kept at the defect, 39 levels moved by 0.05 eV (root mean square; 4% of that gap), and 81 formation energies by 0.06, but 20 others, in which more than five atoms move over 0.5 Å, by 0.18 (15%). Where the ionised vacancy barely stays at its site, how far it settles depends on the search. ", "lab_check": "Nothing that this method gives for defects in this film has been checked against measurements. Against six measured amorphous oxides with Sn or Mg, HSE06's gaps were on average 31% too narrow, and HISS's and DD-PBE0's 12 and 15% off (root mean squares). What follows is of the same method in oxides of In, Ga and Zn alone. We found no measured thermodynamic level or formation energy of this defect in an amorphous film, so those and their trends with composition are unchecked. In crystalline ZnO, each method makes the vacancy deep, with no stable +1 charge, as is observed. Its filled level's depth there was 32% (1.0 eV) less than its absorption peak's energy in HSE06, which misses our bar of 0.8 eV, and 9 to 11% less in DD-PBE0 and HISS. With no bar set, 53 neutral vacancies' filled levels in amorphous InGaZnO₄ were compared with the mean optical depths of states in two sorts of transistor, which were put down to vacancies only by comparison with DFT. On average HSE06's were 17 and 31% too shallow, DD-PBE0's 36 and 13% too deep, and HISS's within 15%. HSE06's gap of amorphous InGaZnO₄ is 21% under measured ones, and DD-PBE0's and HISS's are 8 to 9% over.", "cell": {"atoms": "In56 W4 O96", "side_Å": 12.7, "film's_density_g/cm³": 7.04}, "site": "cell 4, site 150 (In4), an O that was chosen at random, apart from its cell's others, but its defect then led to a lower form of the cell, in which it needn't be a typical one", "that_O_in_the_perfect_film": {"its_metals_(and_how_many_O_each_has)": "In at 2.12 Å (6 O), In at 2.22 Å (5 O), In at 2.24 Å (6 O), In at 2.24 Å (6 O)", "Bader_charge_e": -1.27, "electron's_potential_energy_over_the_mean_at_O_eV": -0.13, "atoms_within_3.5_Å_xyz": "O 0.00 0.00 0.00; In 1.49 -0.84 -1.25; In -0.08 2.22 -0.11; In -2.03 -0.29 -0.90; In 0.05 0.20 2.23; O -1.35 1.49 -1.79; O 1.41 -1.51 2.01; O 1.92 1.42 1.68; O 0.03 -2.74 -1.16; O -0.83 2.19 1.85; O 1.66 2.32 -1.15; O -2.93 1.19 0.30; O -1.84 -0.58 2.59; O 0.80 -0.56 -3.22; O -2.78 -2.05 -0.04"}, "cell's_gap_eV": {"r²SCAN": 1.32, "HSE06": 2.3, "DD-PBE0": 2.9, "HISS": 3.24, "HSE06, relaxed": 2.41}, "calculated_static_permittivity_in_the_correction": 18.3, "charges": [{"charge": "+2", "starting_structures": "30, of which 7 went to another place or bonding", "has_settled_at_another_O_site": {"its_metals_(and_how_many_O_each_has)": "In at 2.11 Å (6 O), In at 2.14 Å (5 O), In at 2.15 Å (5 O), In at 2.22 Å (5 O)", "Bader_charge_e": -1.29, "electron's_potential_energy_over_the_mean_at_O_eV": 0.19}, "from_the_chosen_site_Å": 2.69, "film's_change": {"furthest_move": "O by 2.51 Å", "move_over_0.5_Å": "15 O and 4 In", "bonds_broken": "13 In–O", "bonds_made": "13 In–O"}, "atoms_within_3.5_Å_xyz": "In -1.38 1.44 0.75; O -1.31 -0.35 1.72; In -0.45 -2.00 0.82; O 1.40 -1.28 1.57; O 0.68 2.33 0.72; In 0.88 -0.68 -2.44; O -1.40 2.03 -1.21; In 1.65 0.85 2.03; O 1.42 1.27 -2.09; O -0.26 -2.61 -1.17; O -1.27 -0.53 -2.77; O 2.32 -1.57 -1.34; O 3.09 1.04 0.53; In 0.39 3.00 -1.71", "formation_energy_eV": {"r²SCAN": 1.6, "HSE06": 1.73, "DD-PBE0": 2.29, "HISS": 2.79, "HSE06, relaxed": 1.87}, "of_which_the_images'_correction_in_r²SCAN_eV": 0.26, "a_lower_form_one_hop_away": {"hop": "the vacancy moves", "barrier_in_r²SCAN_eV": 1.04, "formation_energy_eV": {"r²SCAN": 1.27, "HSE06": 1.34, "DD-PBE0": 1.9, "HISS": 2.39, "HSE06, relaxed": 1.46}}, "formation_energy_at_the_chosen_site,_before_it_settles_eV": {"r²SCAN": 2.61, "HSE06": 2.68, "DD-PBE0": 3.25, "HISS": 3.76, "HSE06, relaxed": 2.78}}, {"charge": "+1", "starting_structures": "5, of which 4 gave electrons to the conduction band", "trapped_electrons": {"of_the_highest_filled_level": "In with 4 O has 30% (and gains 0.43 e)"}, "film's_change": {"furthest_move": "O by 1.07 Å", "move_over_0.5_Å": "2 O", "bonds_broken": "1 In–O", "bonds_made": "2 In–O"}, "trapped_electrons'_Kohn–Sham_level_eV": {"r²SCAN": -0.33, "HSE06": -0.75, "DD-PBE0": -1.33, "HISS": -1.24, "HSE06, relaxed": -0.79}, "formation_energy_eV": {"r²SCAN": 3.72, "HSE06": 3.76, "DD-PBE0": 4.04, "HISS": 4.66, "HSE06, relaxed": 3.72}, "of_which_the_images'_correction_in_r²SCAN_eV": 0.09}, {"charge": "0", "starting_structures": "36, of which 9 gave electrons to the conduction band", "trapped_electrons": {"of_the_highest_filled_level": "In with 4 O has 23% (and gains 0.67 e), In with 4 O has 14% (and gains 0.42 e)", "closest_of_those_metals": "In–In at 2.81 Å, against 3.62 in the perfect film"}, "film's_change": {"furthest_move": "In by 1.49 Å", "move_over_0.5_Å": "3 In and 2 O", "bonds_broken": "9 In–O", "bonds_made": "2 In–O"}, "atoms_within_3.5_Å_xyz": "In 0.31 1.41 0.44; In 1.28 -0.81 -0.98; O -1.10 1.30 -1.43; In -2.39 -0.26 -0.97; O -1.84 -0.68 2.12; O 1.57 -1.49 1.96; O 0.04 -2.75 -1.11; O -1.06 2.16 1.85; O 1.98 1.50 1.76; O 1.67 2.48 -0.91; In -0.12 -1.06 3.03; O 0.87 -0.54 -3.10; O -3.19 1.24 0.23", "trapped_electrons'_Kohn–Sham_level_eV": {"r²SCAN": -0.69, "HSE06": -1.23, "DD-PBE0": -1.83, "HISS": -1.75, "HSE06, relaxed": -1.23}, "formation_energy_eV": {"r²SCAN": 3.71, "HSE06": 3.34, "DD-PBE0": 3.36, "HISS": 3.66, "HSE06, relaxed": 3.31}}], "level_(+2/0)_from_the_conduction_edge_eV": {"r²SCAN": 1.05, "HSE06": 0.81, "DD-PBE0": 0.53, "HISS": 0.44, "HSE06, relaxed": 0.72}, "that_level_with_the_lower_forms_one_hop_away_eV": {"r²SCAN": 1.22, "HSE06": 1.0, "DD-PBE0": 0.73, "HISS": 0.64, "HSE06, relaxed": 0.93}, "stable_charge_at_the_conduction_edge,_before_any_hop": {"r²SCAN": "+2", "HSE06": "+2", "DD-PBE0": "+2", "HISS": "+2", "HSE06, relaxed": "+2"}, "those_methods_agree_on_it": true, "levels_with_every_charge_at_the_chosen_site_eV": {"(+2/0)": {"r²SCAN": 0.55, "HSE06": 0.33, "DD-PBE0": 0.05, "HISS": -0.05, "HSE06, relaxed": 0.26}, "(+2/+1)": {"r²SCAN": 1.11, "HSE06": 1.08, "DD-PBE0": 0.79, "HISS": 0.91, "HSE06, relaxed": 0.95}, "(+1/0)": {"r²SCAN": -0.01, "HSE06": -0.41, "DD-PBE0": -0.68, "HISS": -1.0, "HSE06, relaxed": -0.42}}, "correlation_energy_U_there,_the_second_electron's_level_less_the_first's_eV": {"r²SCAN": -1.12, "HSE06": -1.5, "DD-PBE0": -1.48, "HISS": -1.91, "HSE06, relaxed": -1.36}, "notes": ["Adding this defect and undoing it lowered the cell by 0.09 eV in r²SCAN, so the search began again from the lower cell, in which the chosen O may have moved, and all values are counted from that.", "At charge +1, in r²SCAN, the highest filled level lies over the conduction edge or within 0.6 eV of it, so in a larger cell the band may take its electrons."], "note_on_the_runs": "A run of rough relaxations has up to four, with the time of all and the steps of the longest.", "run_times": ["rough r²SCAN relaxations of a search, in our DFT code, 70 runs (155 to 156 atoms): 69 to 2,968 s each on 4 vCPUs (AMD EPYC, Intel Xeon).", "relaxations with a learned potential, and not DFT, 4 runs (155 atoms): 7 to 9 s each on one shared H100.", "r²SCAN relaxation and single point, in our DFT code, 8 runs (155 to 156 atoms): 194 to 761 s each on 8 vCPUs (AMD EPYC, Intel Xeon).", "single points in HSE06, DD-PBE0, HISS, with the search for lower states, in our DFT code, 5 runs (155 to 156 atoms): 47 to 90 s each on one H100.", "HSE06 relaxation and single point, in our DFT code, 5 runs (155 to 156 atoms): 22 to 51 s each on one H100.", "the molecule O₂ in each method, in our DFT code (2 atoms): 331 s on 8 vCPUs (AMD EPYC 9755).", "r²SCAN force constants by finite differences, in our DFT code (156 atoms): 605 s on 8 vCPUs (Intel Xeon).", "single points in r²SCAN, HSE06, DD-PBE0, HISS, with the search for lower states, in our DFT code (156 atoms): 116 s on one H100.", "single points in HSE06, with the search for lower states, in our DFT code (156 atoms): 39 s on one H100."]}